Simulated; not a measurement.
{"formula": "TmNiBi", "space_group": "F-43m", "property": "refractive index and optical absorption", "method": {"name": "r²SCAN by independent particles, moved to HSE06's gap, without excitons, local fields, phonons or spin–orbit coupling", "program": "our DFT code"}, "notes": ["The 4f electrons of Tm are held in the core, so every transition from or to them is missing, and the real crystal can absorb light below these onsets.", "Spin–orbit coupling, which is left out, narrows the band gap by an estimated 0.05 eV, but hardly changes the least direct one.", "The remaining notes are on the crystal's structure and ground state.", "Tm is calculated as trivalent, with its 4f electrons held in the core, so their moment and levels are left out. Its PAW file is pslibrary's, regenerated with an added f projector that was set by agreement with VASP.", "Tm's empty 4f level may really lie below the conduction band, and narrow the gap.", "Without spin–orbit coupling, the gap in r²SCAN of a compound of Pb, Bi or Po can be far wider than the real one, as it is in PbTe and Bi₂Te₃.", "The ground state's values with spin–orbit coupling are our DFT code's without it, plus the changes that VASP finds in r²SCAN, since our DFT code can't add it with our PAW files that hold 4f electrons in the core."], "caution": "Some of these results are doubtful; see the notes after them.", "structure": {"cell": {"a": 6.37}, "sites": [["Tm", "4a", 0, 0, 0], ["Ni", "4c", 0.25, 0.25, 0.25], ["Bi", "4b", 0.5, 0.5, 0.5]], "relaxed_in": "r²SCAN", "starting_structure": "a calculated one from the Materials Project"}, "values": {"refractive_index_at_long_wavelengths": 4.26, "electronic_permittivity": 18.2, "refractive_index_at_589_nm": 4.93, "abbe_number": null, "onset_of_direct_absorption_at_1_per_μm_eV": 0.98, "onset_above_band_gap_eV": 0.72, "onset_of_direct_absorption_at_10_per_μm_eV": 1.35, "direct_absorption_at_589_nm_per_μm": 44, "efficiency_of_an_ideal_solar_cell_0.5_μm_thick_by_direct_absorption_percent": 2.1}, "ground_state": {"method": "r²SCAN", "program": "our DFT code", "energy_above_hull_meV_per_atom": 0, "magnetic_order_without_4f_moments": "none"}, "notes_on_the_results": {"notes": ["Every transition is moved up by 0.28 eV, which makes the least direct gap 0.97 eV, as in HSE06. The band gap in HSE06 is 0.26 eV, and without phonons nothing is absorbed between the two.", "The transition across r²SCAN's least direct gap, at Γ, is allowed: its Kane energy 2|p|²/m is 6.81 eV, as a mean over polarisations. That is summed over the 3 transitions within about 0.03 eV of the lowest.", "Up to 8 eV, the mean ε₂, smoothed, has peaks of 21 at 2.3 eV and 17 at 4.2 eV.", "Light of 589 nm lies above the direct gap, so the index there is the real part of a complex one, which we haven't tested and which can change fast with the wavelength. The index doesn't rise from 656 nm to 486, where it is 5.06 and 3.92, so it has no Abbe number.", "Sunlight (AM1.5G) offers 69.0 mA/cm² above the band gap of 0.26 eV, of which a film 500 nm thick on a mirror, with no reflection at its front, absorbs 49.0 by direct transitions. With only the radiative loss of a perfect absorber with that gap, a film's efficiency would be 2.1%. With so indirect a gap a real film also absorbs with a phonon's help, as silicon does, and could be far more efficient.", "The onsets share the error of HSE06's gap. We have no test on a narrow gap among heavy atoms with 4f electrons in the core, and in our tests on 56 compounds of Tl, Pb or Bi, HSE06 without spin–orbit coupling missed the measured gap by 0.5 eV on average, and was usually too wide.", "The remaining notes are on the crystal's structure and ground state.", "The ground state's band edges weren't searched for again with spin–orbit coupling, so its gap with that may be too wide."], "on_the_method": {"known_error": "We have no test with 4f electrons held in the core, and in our tests on 54 other crystals with direct gaps over 1.2 eV, it missed the refractive index measured below the gap by 3% on average."}}, "run_times": {"this_property": ["Our DFT code, HSE06 single point (3 atoms, 6×6×6 k-mesh): 12 s on 16 vCPUs (AMD EPYC).", "Our DFT code, HSE06 single point with band energies (3 atoms, 6×6×6 k-mesh, bands at 2 k-points): 23 s on 16 vCPUs (AMD EPYC).", "Our DFT code, r²SCAN single point with independent-particle optics, 2 runs (3 atoms, 8×8×8 k-mesh): 7 s (1 k-point for the optics, 16 empty bands) and 18 s (24 empty bands) on 4 vCPUs (AMD EPYC).", "Together these used 11 vCPU-minutes."]}}